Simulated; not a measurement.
{"step": "SiH3Cl* → SiH3* + Cl*", "covered_by": "Si*, 21 in the cell, or 16.9 a nm²", "face": "tetragonal MoSi₂(112)", "about": "Part of a network of reactions for the thermal atomic layer deposition of MoSi2 on itself. The slab was cut from the crystal at rev-vdW-DF2's lattice (a = 3.215, c = 7.867 Å), and is 8.3 Å thick, with its lowest 57% of atoms held and Si outermost. In rev-vdW-DF2 it had the lowest surface energy of 19 endings of 9 low-index faces that aren't polar, each in its smallest cell, at chemical potentials midway between those of the film's equilibria with its two neighbouring solids. In rev-vdW-DF2's tests of this slab with Cl, CO and an adatom, a finer k-mesh than the energies' moved an energy of adsorption by up to 0.02 eV (1.8%), a wider cell (where the site was the same) by 0.03 eV (2.3%), and more held layers by 0.09 eV (7.4%), where the percentages are of those energies' mean size. Its outer atoms shift off their symmetric places, in patterns that lie within 0.02 eV a cell of one another. The film is taken to be this form of the crystal, though it may grow in another, or be amorphous.", "method": "Plane-wave PAW DFT in our DFT code. rev-vdW-DF2 made the structures and vibrations, from starts that learned potentials proposed, and r²SCAN+rVV10, optB88-vdW and RPBE are single points on those structures. optB88-vdW is close kin to rev-vdW-DF2, so their agreement shows little. RPBE has no dispersion, so it binds large fragments too weakly, to the slab and to each other. A star marks what is adsorbed. Energies are electronic, with no zero-point energy unless they say so. PET-MAD ran with D3 dispersion. The slab is Mo24Si60, with its lowest 48 atoms held, in a cell of 1.24 nm² by 30 Å, with a dipole correction. Its k-mesh is 2×2 shifted for structures and 3×3 for energies, which are extrapolated from a Gaussian smearing of 0.2 eV. Each energy had a search for lower electronic states. rev-vdW-DF2's also tested for a magnet, and the other methods have spin only where it found one. In a bond or a structure the slab's atoms are marked (s) and the layer's (l), and z is from the slab's highest atom under the layer alone. Atoms count as bonded within 1.22 times the sum of their covalent radii plus 0.1 Å, and hollows of different stacking aren't told apart. Wavenumbers are with the slab held still, so by the reduced mass the stretch of a bond to one of its atoms is too low, by up to about half where that atom is much the lighter. The layer is held still too, so the stretch of a heavy atom's bond to one of its light atoms can be several times too low. The layer serves as the surface. Its atoms stay near their places in the lowest arrangement found in which all touch the slab, and none of the slab's moves by over about 1.8 Å. Each energy is taken against that layer alone. Whatever the equation names is added to the whole layer. Whether such a layer would form, or last at a process's temperature, isn't tested here. Each reactant and product is at its lowest found, in a cell of its own with the whole layer. But SiH3Cl* was sought by landing the free molecule, so a lower form may lie behind a barrier. A path may pass through such a form, and the values still count from the given one.", "the_layer_alone_in_rev-vdW-DF2": {"copies_by_their_bonds": {"Si to 1 Si": 10, "Si to 1 Mo and 2 Si": 5, "Si to 1 Mo and 3 Si": 2, "no bond to the slab": 2, "Si to 1 Mo and 1 Si": 1, "Si to 1 Mo and 4 Si": 1}, "contacts_of_bonding_length_between_copies": {"Si–Si": 33}, "it_rebuilds_the_face": "It moves atoms of the slab by up to about 1.6 Å."}, "search": "The learned potential PET-MAD began 18 scans and 40 guesses with the bonds half made, and refined the lowest. DFT tried 3 of its lowest paths, and a lower one may exist. Moves between sites are taken to be faster than the step.", "known_errors": ["Against 15 barriers of small molecules on Ru, Rh, Ir and NiAl, derived from measurements (three are those of functionals that match molecular beams, one of them RPBE), the mean absolute error was 0.41 eV (46% of the mean size) in rev-vdW-DF2, 0.50 (55%) in r²SCAN+rVV10, 0.35 (39%) in optB88-vdW and 0.16 (18%) in RPBE. On average rev-vdW-DF2 put the 7 from the gas 0.56 eV (77%) too low, the 5 splittings on the surface 0.29 eV (31%) too low and the 3 recombinations 0.28 eV (22%) too high. In rev-vdW-DF2, 29 differences between them of over 0.2 eV (0.87 on average) were 58% off, and 86% had the right sign. So rev-vdW-DF2 missed our pass mark (0.2 eV and 25%, with differences under 50% off and 85% right in sign). RPBE met it. Trends between faces are barely tested. No measured case had a halogen, a precursor or a large ligand, or was on Mo or a silicide.", "That check is of clean faces. Among spectators only two values were checked, water's binding among O on Ru and CO's barrier to burning among O on Rh (with 0.44 of a layer, against the measured 0.5), and the mean absolute error was 0.18 eV (20% of the mean size) in rev-vdW-DF2, 0.33 (37%) in r²SCAN+rVV10, 0.18 (21%) in optB88-vdW and 0.27 (30%) in RPBE. These are too few for a pass.", "A lower arrangement may exist. A fragment that is no step's reactant has seldom had such a start.", "Of 161 random states and tops on covered faces, a search twice as long from another seed found one lower by over 0.1 eV for 29 (18%), by 1.12 eV at most, and only a higher one for 25. It found one for 1 of the 2 that had none.", "In 14 random cases with no spin in the narrower cells, VASP's r²SCAN+rVV10 gave the saddles' heights over their two ends within 0.008 eV of this program's on average (1.0% of their mean size), and 0.04 eV at worst."], "outcome": "The top is a saddle that was converged on DFT's forces, with a negative curvature along its mode. DFT relaxations from its two sides gave the structures before and after it. Those could stop at 0.05 eV/Å, so either may be a shelf and no true minimum.", "top_above_the_reactants_eV": {"covered": {"rev-vdW-DF2": 0.64, "r²SCAN+rVV10": 0.66, "optB88-vdW": 0.69, "RPBE": 0.77, "range": "0.13 eV, 19% of their mean size (0.05 eV without RPBE)"}, "clean": {"rev-vdW-DF2": 0.34, "r²SCAN+rVV10": 0.41, "optB88-vdW": 0.41, "RPBE": 0.52}}, "top_above_the_free_molecule_eV": {"covered": {"rev-vdW-DF2": 0.27, "r²SCAN+rVV10": 0.26, "optB88-vdW": 0.24, "RPBE": 0.96, "range": "0.72 eV, 166% of their mean size (0.03 eV without RPBE)", "signs": "agree"}, "clean": {"rev-vdW-DF2": 0.0, "r²SCAN+rVV10": 0.06, "optB88-vdW": 0.01, "RPBE": 0.66}}, "top_above_the_products_eV": {"covered": {"rev-vdW-DF2": 2.01, "r²SCAN+rVV10": 2.17, "optB88-vdW": 2.04, "RPBE": 2.3, "range": "0.29 eV, 14% of their mean size (0.16 eV without RPBE)"}, "clean": {"rev-vdW-DF2": 1.53, "r²SCAN+rVV10": 1.73, "optB88-vdW": 1.6, "RPBE": 1.74}}, "reaction_energy_eV": {"covered": {"rev-vdW-DF2": -1.36, "r²SCAN+rVV10": -1.51, "optB88-vdW": -1.35, "RPBE": -1.53, "range": "0.18 eV, 13% of their mean size (0.16 eV without RPBE)", "signs": "agree"}, "clean": {"rev-vdW-DF2": -1.19, "r²SCAN+rVV10": -1.32, "optB88-vdW": -1.19, "RPBE": -1.22}}, "rise_of_the_top_from_the_clean_face_eV": {"rev-vdW-DF2": 0.26, "r²SCAN+rVV10": 0.2, "optB88-vdW": 0.23, "RPBE": 0.3, "range": "0.10 eV, 40% of their mean size (0.06 eV without RPBE)", "signs": "agree"}, "rates": {"about": "By transition-state theory, at kT/h over the highest in free energy of the top and the two sides, with no tunnelling, diffusion or count of equivalent paths. Where two fragments meet, a constant is per site, and is to be multiplied by both coverages. The adsorbate's atoms vibrate harmonically on a rigid slab, with imaginary modes and those under 50 cm⁻¹ raised to that, which understates the entropy of what is loosely bound. They leave out the layer's own vibrations and the entropy of its arrangements.", "°C": [200, 300, 400], "forward": {"rev-vdW-DF2_zero_point_change_to_the_top_eV": -0.03, "rev-vdW-DF2_prefactor_over_the_top_at_300_°C_per_s": "5.4e+11", "log10_rate_constant_per_s": {"rev-vdW-DF2": [5.2, 6.3, 7.2], "r²SCAN+rVV10": [5.0, 6.2, 7.0], "optB88-vdW": [4.8, 6.0, 6.8], "RPBE": [3.9, 5.3, 6.2], "range": [1.3, 1.0, 1.0], "range_without_RPBE": [0.4, 0.3, 0.4]}}, "backward": {"rev-vdW-DF2_zero_point_change_to_the_top_eV": -0.01, "rev-vdW-DF2_prefactor_over_the_top_at_300_°C_per_s": "1.7e+12", "log10_rate_constant_per_s": {"rev-vdW-DF2": [-9.1, -5.4, -2.8], "r²SCAN+rVV10": [-10.8, -6.8, -4.0], "optB88-vdW": [-9.4, -5.7, -3.0], "RPBE": [-12.2, -7.9, -4.9], "range": [3.1, 2.5, 2.1], "range_without_RPBE": [1.7, 1.4, 1.2]}}, "from_the_gas": {"about": "Of an ideal gas that is trapped at every collision, and then either leaves or takes this step, on 15 sites a nm².", "collisions_per_site_and_s_at_10_Pa": [9900.0, 9000.0, 8300.0], "log10_chance_per_collision": {"rev-vdW-DF2": [-6.2, -5.6, -5.1], "r²SCAN+rVV10": [-6.2, -5.5, -5.0], "optB88-vdW": [-5.9, -5.3, -4.9], "RPBE": [-13.6, -11.7, -10.3], "range": [7.7, 6.4, 5.4], "range_without_RPBE": [0.3, 0.3, 0.2]}}}, "in_rev-vdW-DF2": {"apart": {"SiH3Cl*": "no bond to the slab", "Cl*": "Cl to 1 Si", "SiH3*": "Si to 1 Si"}, "along_the_path": {"before": {"eV_against_the_top_on_the_structures_mesh": -0.59, "parting_Si1–Cl5_Å": 2.08, "bonded": "no bond to the slab"}, "top": {"eV_against_the_top_on_the_structures_mesh": 0.0, "parting_Si1–Cl5_Å": 2.3, "bonded": "Si to 1 Si"}, "after": {"eV_against_the_top_on_the_structures_mesh": -0.78, "parting_Si1–Cl5_Å": 3.51, "bonded": "Si to 1 Si; Cl to 1 Si"}}, "at_the_top": {"bonds_to_the_slab_Å": {"Si1–Si(l)": [2.6]}, "own_bonds_Å": {"Si1–H2": 1.49, "Si1–H3": 1.53, "Si1–H4": 1.49, "Si1–Cl5": 2.3}, "bader_charge_e": -0.26, "bader_charges_e": {"Si1": 2.37, "H2": -0.64, "H3": -0.64, "H4": -0.64, "Cl5": -0.71}, "work_function_eV": {"the_layer_alone": 4.62, "with_it": 5.07}, "wavenumbers_cm-1": "111i 36 47 84 120 234 285 561 624 842 905 982 1907 2125 2138", "structure_Å": "Si1 0.00 0.00 4.49; H2 0.86 -0.89 5.33; H3 -1.14 -0.89 4.01; H4 -0.76 0.98 5.32; Cl5 1.61 1.58 4.05; Si(l) 0.87 -0.72 2.15"}}, "notes": ["SiH3Cl* is taken as it lands from the gas, with no full bond from its Si to the slab. A form with one may be much lower, and may be the one in which it lands on another face.", "The two faces' tops are bound in unlike ways, so their difference includes a change of path.", "In RPBE the reactant lies above the free molecule at this structure, so barriers and rates from that state mean little there."], "doubts": ["Some of these results are doubtful; see the notes after them."], "notes_on_the_results": {"doubts": ["SiH3Cl* moves distant atoms of the slab or the layer by up to 0.57 Å, so its energy may include a change of the face itself.", "Cl* moves distant atoms of the slab or the layer by up to 0.56 Å, so its energy may include a change of the face itself.", "SiH3* moves distant atoms of the slab or the layer by up to 0.7 Å, so its energy may include a change of the face itself.", "The top moves distant atoms of the slab or the layer by up to 0.56 Å, so its energy may include a change of the face itself.", "The top is taken against the reactant's rearranged layer too."]}, "run_times": ["a search for a fragment's layers with the learned potential PET-MAD (113 atoms): 2,237 s on 16 vCPUs (AMD EPYC).", "anneals by molecular dynamics, and relaxations with a learned potential, and not DFT (105 atoms): 147 s on one shared H100.", "relaxations with a learned potential, and not DFT (105 atoms): 1 s on one shared H100.", "rev-vdW-DF2 relaxation of a slab in our DFT code, 5 runs (105 atoms): 83 to 155 s each on 16 vCPUs (AMD EPYC, Intel Xeon).", "rev-vdW-DF2 single point on a slab in our DFT code, with a search for lower electronic states, 6 runs (105 to 110 atoms): 27 to 846 s each on 16 vCPUs (AMD EPYC, Intel Xeon).", "a search for a fragment's poses with the learned potential PET-MAD (110 atoms): 428 s on 16 vCPUs (Intel Xeon).", "a search for a step's saddles with the learned potential PET-MAD (110 atoms): 2,122 s on 16 vCPUs (Intel Xeon).", "rev-vdW-DF2 search for a saddle and its ends in our DFT code, with the learned potential PET-MAD choosing the steps (110 atoms): 2,796 s on 16 vCPUs (Intel Xeon).", "r²SCAN+rVV10 single point on a slab in our DFT code, with a search for lower electronic states, 3 runs (105 to 110 atoms): 153 to 295 s each on 16 vCPUs (AMD EPYC, Intel Xeon).", "optB88-vdW single point on a slab in our DFT code, with a search for lower electronic states, 3 runs (105 to 110 atoms): 58 to 185 s each on 16 vCPUs (AMD EPYC, Intel Xeon).", "RPBE single point on a slab in our DFT code, with a search for lower electronic states, 3 runs (105 to 110 atoms): 60 to 73 s each on 16 vCPUs (AMD EPYC, Intel Xeon).", "rev-vdW-DF2 force constants of an adsorbate by finite differences in our DFT code (110 atoms): 2,024 s on 16 vCPUs (Intel Xeon)."]}